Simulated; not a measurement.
{"formula": "GdYAl6", "space_group": "P-6m2", "property": "orbital make-up of the electronic states", "method": {"name": "r²SCAN, with Löwdin's projections of the states", "program": "our DFT code", "known_error": "In our tests on 61 crystals, our DFT code and VASP agreed within 0.05 eV on a centre and 1 point on a share nine times in ten, but another choice of orbitals often changes a share by 10 to 60% of itself, and typically moves a centre by 0.1 eV, or by 0.3 for an early metal's d and 0.7 for a metal's p."}, "notes": ["Our DFT code projects the states on free atoms' orbitals, made orthogonal by Löwdin's method, and our own script averages over energy, so counts and shares are approximate.", "A shell's centre is the mean energy of the middle 80% of its filled states, over all its element's atoms, and its marks are the means around their 10% and 90% points. Its count includes its share of the bonds, so a formally empty shell has one too.", "r²SCAN puts Gd's filled 4f states about 3 eV too high, and its empty ones too low.", "Energies are from the Fermi level, and states are counted down to −12 eV, or −17 for Gd 5d, Y 4d and Al 3p. A shell may have gaps between its marks, so its centre is a mean and needn't be a level. Weight in a distant band can pull a mark far out, and the centre too.", "Densities of states are of both spins, and are converged to about 5%, except beside narrow peaks and in dips. Those at the Fermi level are averaged over about 0.1 eV, so beside a steep edge they take in its tail.", "The rest of the states lies in shells that aren't named, such as most elements' outer s, or in no orbital, as between the atoms. Most metals' empty p shells aren't projected on, so their neighbours' counts and shares take in part of that weight.", "The d shells of Gd and Y are wide enough to take in part of the neighbours' states, so their weight in the filled states and at the Fermi level can be too high.", "These states are calculated without spin–orbit coupling, which would split Gd 4f.", "The remaining notes are on the crystal's structure and ground state.", "r²SCAN can choose the wrong magnetic order in a metal."], "structure": {"cell": {"a": 6.317, "c": 4.576}, "sites": [["Gd", "1a", 0, 0, 0], ["Y", "1d", "1/3", "2/3", 0.5], ["Al", "3j", 0.5222, 0.4778, 0], ["Al", "3k", 0.8109, 0.1891, 0.5]], "relaxed_in": "r²SCAN", "starting_structure": "a calculated one from the Open Quantum Materials Database"}, "values": {"filled_shells": {"Gd 5d": {"electrons_per_atom": 2.6, "centre_eV": -2.14, "lower_mark_eV": -5.2, "upper_mark_eV": -0.5}, "Gd 4f": {"electrons_per_atom": 7.0, "centre_eV": -5.05, "lower_mark_eV": -5.1, "upper_mark_eV": -5.0}, "Y 4d": {"electrons_per_atom": 2.4, "centre_eV": -2.07, "lower_mark_eV": -5.1, "upper_mark_eV": -0.5}, "Al 3p": {"electrons_per_atom": 2.1, "centre_eV": -3.17, "lower_mark_eV": -7.3, "upper_mark_eV": -0.8}}, "states_at_the_fermi_level_per_eV_per_atom": 0.31, "mean_states_per_eV_per_atom_in_ranges_from_the_fermi_level": {"−1.5 to 0 eV": 0.49, "−0.3 to 0 eV": 0.34, "0 to 0.3 eV": 0.31, "0 to 1.5 eV": 0.34}, "shares_at_the_fermi_level_percent": {"Al 3p": 49, "Y 4d": 20, "Gd 5d": 19, "Gd 4f": 1, "the rest": 11}, "states_at_the_fermi_level_per_eV_per_atom_of_its_element": {"Gd 5d": 0.47, "Gd 4f": 0.036, "Y 4d": 0.48, "Al 3p": 0.2}}, "ground_state": {"method": "r²SCAN", "program": "our DFT code", "energy_above_hull_meV_per_atom": 0, "magnetic_order": "antiferromagnetic"}, "notes_on_the_results": {"notes": ["Within 1.5 eV of the Fermi level the density of states, per eV and atom and averaged over about 0.1 eV, is highest (0.72) at the upper end of that range. Within 1.5 eV of the Fermi level it is lowest (0.092) at +0.55 eV."]}, "run_times": {"this_property": ["Our DFT code, r²SCAN single point with density of states (16 atoms, 7×7×7 k-mesh, 13×13×13 k-mesh for the density of states, spin-polarised): 2.5 min on 16 vCPUs (Intel Xeon)."]}}